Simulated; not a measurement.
{"formula": "HfTiF6", "space_group": "R-3m", "property": "magnetic ordering temperature, exchange couplings and magnons", "method": {"name": "r²SCAN+U (U = 1.4 eV on Ti) fit to collinear orders' energies, with a classical Monte Carlo", "program": "The DFT code and UppASD 6.0.2", "known_error": "On oxides and fluorides with a U it was mostly too low, and came within a quarter of the measured ordering temperature for 7 of 9 in our first test but only 1 of 11 in a second, where it gave 0.1 to 2 times the measured one, and it was far too high for a ferromagnetic iodide."}, "notes": ["These values belong to the calculated collinear order, which may well not be the real one, and another order would have others.", "The couplings are from the energies of collinear orders, with the relaxed crystal held. 14 runs were made, in cells of up to 32 atoms. The k-meshes have 16 to 32 points.", "The model leaves out anisotropy, which can hold a collinear order against a small gain.", "The Curie–Weiss temperature is much rougher than an ordering temperature, and can have the wrong sign where couplings compete.", "A coupling's neighbours are the number of such pairs that an atom of its first site has, on average.", "With the same couplings, quantum spins S would have mean-field and Curie–Weiss temperatures (S + 1)/S times as large as these classical ones.", "With a U the couplings and magnons may still be too strong. Classical spins order too low, which can hide that in the temperature.", "The values leave out spin–orbit coupling.", "The remaining notes are on the crystal's structure and ground state.", "In our tests on five chlorides and bromides, the gap in r²SCAN with a U was up to 1.5 eV too narrow. We have tested no fluoride, whose gap may be several eV too narrow.", "r²SCAN+U can choose the wrong magnetic order, or give one to a crystal that really has none.", "With a U, an order of the d orbitals can distort a crystal far more than it really does."], "caution": "Some of these results are doubtful; see the notes after them.", "structure": {"cell": {"a": 5.86, "c": 14.165}, "sites": [["Hf", "3a", 0, 0, 0], ["Ti", "3b", 0, 0, 0.5], ["F", "18h", 0.1611, 0.8389, 0.0815]], "relaxed_in": "r²SCAN+U (U = 1.4 eV on Ti)", "starting_structure": "a calculated one from the Materials Cloud three-dimensional crystals database, as copied in the data set Massive Atomic Diversity"}, "values": {"neel_temperature_K": null, "mean_field_temperature_K": null, "curie_weiss_temperature_K": -11, "model_keeps_the_order": false, "magnon_bandwidth_meV": null, "mean_spins_with_what_they_induce_μB": {"Ti": 2.0}, "chief_couplings": [{"pair": "Ti–Ti", "distance_Å": 5.81, "neighbours": 6, "spins": "33% opposed", "J_meV": -0.17}, {"pair": "Ti–Ti", "distance_Å": 5.86, "neighbours": 6, "spins": "67% opposed", "J_meV": -0.23}, {"pair": "Ti–Ti", "distance_Å": 8.25, "neighbours": 4, "spins": "opposed", "J_meV": -0.09}]}, "ground_state": {"method": "r²SCAN+U", "program": "dft", "energy_above_hull_meV_per_atom": 33, "magnetic_order": "antiferromagnetic"}, "notes_on_the_results": {"notes": ["They are fitted to E = −Σ J e·e over pairs of unit vectors, so a positive J favours parallel spins. There are 5 couplings, out to 8.3 Å, which take in those of longer bonds. The fit misses the energies by 0.00 meV per spin, where those energies span 1.6 meV per spin.", "All of one atom's couplings add up to: Ti +0.47 meV. In such a sum each counts as positive where it favours this order. In the model, parallel spins lie 1.6 meV per spin above this order, with the structure held.", "Cooled in UppASD, the model ends in a spiral or canted state, 0.20 meV per spin below this order. That gain is 45.7% of the cooled state's energy. In that state the Ti–Ti pairs at 5.81 Å that are parallel in this order have a mean cosine of −0.50, and the Ti–Ti pairs at 5.86 Å that are parallel in this order have a mean cosine of −0.50.", "In a classical Monte Carlo (UppASD) the cooled state orders at 1.6 K, against 3.4 K in mean field. Since that state isn't the collinear order that was calculated, neither of its temperatures is given as a value.", "The remaining notes are on the crystal's structure and ground state.", "The crystal's structure is within 0.1 Å of space group Fm-3m.", "The crystal's relaxation began in space group Fm-3m with 8 atoms in the primitive cell, and didn't keep that symmetry."]}, "run_times": {"this_property": ["r²SCAN+U single point, 2 runs (16 atoms, 32 k-points, spin-polarised): 44 to 48 s each on 4 vCPUs (Intel Xeon).", "r²SCAN+U single point, 12 runs (32 atoms, 16 k-points, spin-polarised): 15 to 69 s each on 16 vCPUs, summing to 7.0 min.", "UppASD, classical Heisenberg Monte Carlo temperature scan with the model's ground state (2 spins and 16 couplings per cell, supercells of some thousands of spins): 20 s on 16 vCPUs (AMD EPYC).", "Together these used 2.1 vCPU-hours."]}}